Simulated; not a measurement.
{"material": "amorphous SiO₂/largely crystalline HfO₂ with an oxide layer of 75% Sn and 25% Mg", "family": "dipole layers between amorphous silica and largely crystalline hafnia", "design": {"dopant": "Sn", "codopant": "Mg", "share": 25}, "added_cations_1e14_per_cm2": {"Mg": 1.81, "Sn": 5.44}, "method": "Learned potentials made this structure. NEP89 quenched the two films, and PET-MAD relaxed them, and then, with every mass set to 25 u, melted the middle of the stack at 5000 K, held it at 3200 K for 4.5 ps, cooled it to 1400 K in 9 ps and then to 100 K, and relaxed it. r²SCAN at 500 eV (PAW, Γ point, dipole correction) then relaxed it for up to 12 steps, towards 0.12 eV/Å. Atoms tagged 0 stayed where the potentials put them, and those tagged 2 moved as one body. The undoped stacks' and crystalline oxides' values were calculated beforehand in the DFT code, with the same PAW files. A threshold shift is the vacuum step of a blank, which is the same stack with a layer of HfO₂, less this stack's.", "check_against_measurements": "This method missed its check: for six elements, differences between mean shifts were 0.32 V off, where 0.25 was allowed and predicting no change gives 0.44. That supports a large change's direction, and not its size. The other quantities are unchecked. No measured shift was compared for Sn.", "limits": "There is no silicon channel, gate metal or fixed charge, and the layer was put at the interface by hand. The potentials have no explicit long-range electrostatics. PET-MAD's energies favour large dipoles more than r²SCAN's do, so it probably exaggerates differences between layers. The slab's free faces can set its gap. The melt's height is fixed by an assumed volume for each oxide, which the added thickness mostly repeats.", "note": "This is one small glass. Its step scatters from glass to glass by 0.6 to 1.2 V, depending on the layer, so only the mean of many is a prediction. A state's shares are as the DFT code divides it among the atoms, and another division would give other shares.", "zero_of_the_shifts": "The blank only adds HfO₂ to HfO₂, which should shift nothing, yet its vacuum step lies 0.26 ± 0.05 V from that of the stack with no layer, for an unknown cause. So the zero of these shifts is unsure by about that much, and those from the blank were mostly more negative than the measured ones. This layer's mean shift is negative from the blank and positive from the stack with no layer, so the calculation doesn't show which way it moves a threshold.", "threshold_shift_of_all_cells_V": {"mean": -0.098, "standard_error": 0.077, "cells": 116, "mean_from_the_stack_with_no_layer": 0.179}, "left_out_of_the_mean_because": "the gap was under 0.2 eV", "r2SCAN": {"vacuum_step_hafnia_less_silica_eV": -1.256, "slab_gap_eV": 0.036, "highest_filled_state_shares": {"O": 0.92, "Si": 0.0, "Hf": 0.04, "Sn": 0.04, "Mg": 0.0}, "lowest_empty_state_shares": {"O": 0.69, "Si": 0.01, "Hf": 0.01, "Sn": 0.29, "Mg": 0.0}, "threshold_shift_V": -0.337, "largest_force_left_eV_per_angstrom": 0.087, "dopants": {"Mg": {"effective_coordination_number": 4.3, "oxygen_bond_angstrom": 2.048, "share_of_its_oxygens_on_Si": 0.11, "share_of_its_oxygens_on_Hf": 0.67}, "Sn": {"effective_coordination_number": 4.64, "oxygen_bond_angstrom": 2.027, "share_of_its_oxygens_on_Si": 0.36, "share_of_its_oxygens_on_Hf": 0.5}}, "Si_O_Si_bridges": 44, "oxygens_on_one_Si": 9, "O_O_bonds": 0}, "structure_from_the_learned_potentials": {"cell_angstrom": [10.5, 10.5, 29.0], "elements": "O O O Si O Si O Si O O O Si Si O Si O Si O O Si O O O Si Si O O O Si Si O Si O Si O Si O Si O Si O O Si O Si O O O O Si O O O O O O O O O O Si O Si O Si O O O O O Si O O O O O Hf O Hf Hf Hf Hf O O O O Hf O O Hf O O Hf O O Hf O O Hf O O O Hf O O O O Hf O Hf Hf O O O Hf O Hf O Hf O Hf O O Hf O O O O O O O O O O Hf Hf O Hf O Hf O O Hf O Sn Sn O O O O O O O Sn Mg O O O O O O O Sn Sn Mg Sn", "tags": "0001011001011100000101101101110001101010100110110100101011000011010100011111211122112121222222122211211121212212221112121112222121121121221221121111111111111111111111", "positions_angstrom": [[5.747, 2.725, 7.686], [1.735, 3.892, 5.717], [0.318, 4.396, 7.864], [6.257, 3.087, 9.21], [6.294, 5.914, 7.546], [4.849, 4.039, 11.66], [1.291, 4.066, 10.38], [0.259, 4.372, 6.236], [9.318, 0.576, 5.455], [9.024, 8.754, 16.158], [5.131, 6.697, 5.45], [9.574, 9.624, 10.836], [0.504, 5.074, 9.386], [2.277, 6.58, 14.935], [8.843, 1.992, 6.116], [10.344, 5.91, 5.833], [7.461, 5.685, 8.648], [9.013, 8.357, 6.095], [1.593, 8.544, 7.819], [6.443, 9.183, 11.147], [6.5, 4.325, 5.495], [5.627, 8.992, 9.783], [8.465, 1.369, 15.503], [5.953, 2.95, 6.097], [1.534, 8.134, 9.394], [6.265, 7.882, 12.073], [3.918, 0.04, 8.682], [9.607, 5.348, 10.164], [8.723, 6.492, 10.884], [4.224, 8.949, 9.026], [9.634, 3.344, 5.626], [9.035, 6.769, 6.297], [1.346, 0.962, 8.488], [1.695, 3.707, 11.952], [5.481, 2.681, 12.33], [6.416, 5.857, 5.916], [0.65, 9.176, 10.237], [2.049, 9.017, 6.337], [6.677, 1.841, 10.197], [10.226, 0.905, 8.519], [7.332, 6.559, 9.972], [4.352, 7.884, 7.789], [3.193, 3.701, 6.445], [1.219, 6.54, 9.347], [6.678, 6.435, 12.736], [0.735, 9.336, 5.479], [3.048, 8.366, 9.969], [5.568, 5.332, 12.306], [9.304, 1.963, 7.685], [6.504, 1.51, 11.81], [8.743, 6.346, 7.87], [9.842, 10.011, 7.792], [1.002, 4.637, 13.073], [4.4, 3.028, 5.532], [7.879, 9.788, 10.84], [3.531, 5.275, 6.926], [5.121, 3.917, 10.042], [1.409, 2.153, 12.25], [7.236, 1.981, 5.78], [2.794, 10.474, 6.444], [9.833, 9.723, 6.192], [7.792, 6.409, 5.342], [1.489, 10.46, 15.908], [7.656, 1.524, 12.932], [3.943, 6.858, 6.552], [9.719, 0.645, 10.024], [7.516, 4.09, 8.965], [5.289, 1.187, 14.818], [2.828, 7.73, 5.739], [3.059, 2.506, 7.567], [2.815, 0.906, 7.797], [5.744, 10.483, 12.02], [1.967, 0.354, 19.718], [7.61, 3.384, 17.949], [0.857, 5.392, 17.249], [0.365, 2.99, 18.0], [0.466, 5.634, 23.228], [5.81, 9.048, 16.216], [7.358, 7.619, 15.91], [0.354, 1.616, 19.441], [2.218, 8.298, 22.123], [7.465, 5.635, 23.228], [2.528, 3.824, 15.884], [9.75, 4.508, 15.471], [7.467, 6.887, 21.644], [3.57, 2.428, 17.778], [9.216, 8.298, 22.126], [4.039, 10.371, 18.468], [7.464, 4.163, 21.84], [5.713, 3.047, 22.13], [0.465, 9.413, 21.84], [9.214, 4.487, 23.655], [7.467, 0.382, 23.234], [7.464, 1.636, 21.652], [5.618, 8.139, 19.99], [0.466, 0.381, 23.234], [5.72, 9.735, 23.655], [2.216, 4.485, 23.657], [2.2, 4.135, 18.112], [2.234, 2.876, 19.946], [7.468, 9.416, 21.837], [7.789, 5.843, 17.016], [7.729, 6.718, 19.527], [0.502, 8.167, 18.313], [5.711, 1.679, 23.606], [9.072, 8.226, 20.021], [2.214, 6.927, 23.595], [9.443, 4.459, 17.432], [5.716, 6.93, 23.598], [3.964, 5.634, 23.226], [5.978, 4.839, 17.345], [3.962, 4.161, 21.838], [9.214, 9.733, 23.658], [9.217, 1.677, 23.606], [2.216, 9.246, 18.458], [9.345, 5.631, 19.177], [5.668, 9.232, 18.277], [2.213, 1.675, 23.608], [9.37, 9.219, 18.087], [5.713, 4.489, 23.652], [3.796, 1.545, 19.544], [6.854, 6.621, 14.293], [6.006, 5.658, 19.313], [2.214, 3.044, 22.133], [0.465, 6.886, 21.642], [3.966, 6.887, 21.642], [2.218, 9.732, 23.653], [0.485, 10.331, 14.632], [9.218, 6.928, 23.6], [9.225, 0.501, 19.057], [2.454, 8.06, 20.061], [0.465, 1.634, 21.651], [5.626, 2.551, 19.982], [7.487, 8.151, 18.064], [9.214, 3.046, 22.132], [3.965, 6.516, 19.504], [3.963, 1.635, 21.65], [5.718, 8.298, 22.124], [7.449, 9.263, 14.125], [3.968, 0.382, 23.233], [3.97, 9.414, 21.839], [9.256, 2.81, 20.107], [7.517, 1.946, 19.383], [0.466, 4.161, 21.84], [3.721, 7.54, 15.801], [8.976, 0.081, 14.17], [9.962, 10.142, 12.397], [6.672, 0.348, 18.584], [8.155, 5.932, 12.274], [3.812, 7.837, 17.908], [2.397, 9.144, 16.302], [9.363, 7.924, 11.02], [4.142, 8.545, 14.102], [5.558, 9.835, 14.272], [0.55, 6.663, 19.623], [5.615, 3.487, 15.84], [2.195, 5.539, 19.6], [4.036, 5.027, 18.0], [0.749, 0.132, 17.374], [5.413, 6.51, 16.337], [3.301, 4.052, 12.001], [2.512, 1.073, 15.34], [1.118, 5.009, 15.048], [3.921, 2.378, 15.805], [6.97, 2.342, 14.772], [1.6, 0.164, 12.612]]}, "structure_after_r2SCAN": {"cell_angstrom": [10.5, 10.5, 29.0], "elements": "O O O Si O Si O Si O O O Si Si O Si O Si O O Si O O O Si Si O O O Si Si O Si O Si O Si O Si O Si O O Si O Si O O O O Si O O O O O O O O O O Si O Si O Si O O O O O Si O O O O O Hf O Hf Hf Hf Hf O O O O Hf O O Hf O O Hf O O Hf O O Hf O O O Hf O O O O Hf O Hf Hf O O O Hf O Hf O Hf O Hf O O Hf O O O O O O O O O O Hf Hf O Hf O Hf O O Hf O Sn Sn O O O O O O O Sn Mg O O O O O O O Sn Sn Mg Sn", "tags": "0001011001011100000101101101110001101010100110110100101011000011010100011111211122112121222222122211211121212212221112121112222121121121221221121111111111111111111111", "positions_angstrom": [[5.747, 2.725, 7.686], [1.735, 3.892, 5.717], [0.318, 4.396, 7.864], [6.264, 3.091, 9.178], [6.294, 5.914, 7.546], [4.873, 4.023, 11.621], [1.418, 4.114, 10.285], [0.259, 4.372, 6.236], [9.318, 0.576, 5.455], [8.933, 9.184, 15.838], [5.131, 6.697, 5.45], [9.571, 9.57, 10.805], [0.529, 5.094, 9.343], [2.176, 7.001, 14.687], [8.843, 1.992, 6.116], [10.344, 5.91, 5.833], [7.461, 5.685, 8.648], [9.013, 8.357, 6.095], [1.593, 8.544, 7.819], [6.455, 9.197, 11.068], [6.5, 4.325, 5.495], [5.654, 9.012, 9.709], [8.381, 1.548, 15.456], [5.953, 2.95, 6.097], [1.566, 8.138, 9.39], [6.255, 7.894, 11.974], [3.918, 0.04, 8.682], [9.651, 5.313, 10.172], [8.738, 6.447, 10.867], [4.23, 8.956, 9.001], [9.634, 3.344, 5.626], [9.035, 6.769, 6.297], [1.346, 0.962, 8.488], [1.716, 3.815, 11.86], [5.691, 2.777, 12.296], [6.416, 5.857, 5.916], [0.679, 9.148, 10.292], [2.049, 9.017, 6.337], [6.746, 1.844, 10.123], [10.226, 0.905, 8.519], [7.358, 6.577, 9.954], [4.352, 7.884, 7.789], [3.193, 3.701, 6.445], [1.22, 6.56, 9.328], [6.634, 6.441, 12.626], [0.735, 9.336, 5.479], [3.073, 8.372, 9.972], [5.447, 5.399, 12.228], [9.304, 1.963, 7.685], [6.626, 1.549, 11.724], [8.743, 6.346, 7.87], [9.842, 10.011, 7.792], [1.058, 4.857, 12.888], [4.4, 3.028, 5.532], [7.902, 9.753, 10.74], [3.531, 5.275, 6.926], [5.099, 3.883, 10.012], [1.132, 2.332, 12.236], [7.236, 1.981, 5.78], [2.794, 10.474, 6.444], [9.833, 9.723, 6.192], [7.792, 6.409, 5.342], [1.553, 10.921, 15.691], [7.763, 1.506, 12.853], [3.943, 6.858, 6.552], [9.776, 0.627, 10.046], [7.516, 4.09, 8.965], [5.282, 1.458, 14.668], [2.828, 7.73, 5.739], [3.059, 2.506, 7.567], [2.815, 0.906, 7.797], [5.776, 10.563, 11.892], [1.953, 0.732, 19.49], [7.556, 3.705, 17.669], [0.804, 5.782, 16.931], [0.328, 3.399, 17.729], [0.419, 6.014, 22.937], [5.636, 9.322, 15.961], [7.213, 7.874, 15.653], [0.356, 2.013, 19.18], [2.17, 8.679, 21.832], [7.417, 6.015, 22.937], [2.525, 4.203, 15.609], [9.757, 4.817, 15.267], [7.419, 7.267, 21.353], [3.499, 2.744, 17.463], [9.168, 8.678, 21.835], [4.05, 10.73, 18.261], [7.416, 4.543, 21.549], [5.665, 3.427, 21.839], [0.417, 9.794, 21.549], [9.166, 4.867, 23.364], [7.419, 0.763, 22.943], [7.416, 2.017, 21.361], [5.586, 8.47, 19.692], [0.418, 0.762, 22.943], [5.672, 10.116, 23.364], [2.168, 4.865, 23.367], [2.162, 4.485, 17.829], [2.199, 3.269, 19.642], [7.42, 9.796, 21.546], [7.73, 6.148, 16.777], [7.652, 7.06, 19.266], [0.415, 8.647, 17.998], [5.663, 2.059, 23.315], [8.986, 8.605, 19.714], [2.166, 7.307, 23.305], [9.342, 4.792, 17.26], [5.668, 7.31, 23.307], [3.916, 6.015, 22.935], [5.929, 5.144, 17.103], [3.914, 4.542, 21.547], [9.166, 10.114, 23.367], [9.169, 2.057, 23.315], [2.177, 9.655, 18.217], [9.314, 6.019, 18.913], [5.634, 9.581, 18.017], [2.165, 2.055, 23.318], [9.218, 9.606, 17.891], [5.665, 4.869, 23.361], [3.755, 1.921, 19.276], [6.87, 6.654, 14.168], [5.958, 5.99, 19.05], [2.166, 3.424, 21.842], [0.417, 7.266, 21.352], [3.918, 7.267, 21.352], [2.17, 10.113, 23.362], [0.46, 10.727, 14.473], [9.17, 7.308, 23.309], [9.256, 0.858, 18.835], [2.368, 8.412, 19.766], [0.418, 2.015, 21.36], [5.598, 2.873, 19.651], [7.428, 8.45, 17.743], [9.166, 3.427, 21.841], [3.91, 6.867, 19.238], [3.915, 2.016, 21.36], [5.67, 8.679, 21.833], [7.272, 9.378, 13.945], [3.92, 0.762, 22.942], [3.922, 9.795, 21.548], [9.206, 3.197, 19.787], [7.496, 2.259, 19.129], [0.418, 4.542, 21.55], [3.653, 7.917, 15.579], [8.853, 0.096, 14.263], [9.89, 10.091, 12.393], [6.791, 0.603, 18.27], [8.085, 5.825, 12.195], [3.727, 8.185, 17.655], [2.419, 9.585, 16.056], [9.378, 7.876, 11.057], [3.988, 8.87, 13.814], [5.428, 10.124, 14.05], [0.502, 7.112, 19.343], [5.603, 3.814, 15.564], [2.103, 5.923, 19.259], [3.998, 5.358, 17.753], [0.856, 0.683, 17.127], [5.333, 6.837, 16.095], [3.34, 3.818, 12.042], [2.531, 1.456, 14.924], [1.108, 5.378, 14.837], [3.908, 2.751, 15.511], [6.963, 2.572, 14.605], [1.256, 0.405, 12.545]]}, "run_times": ["melt and quench of 2 cells with the learned potential PET-MAD, 64 runs (166 atoms): 2,126 to 6,181 s each on 4 vCPUs (AMD EPYC, Intel Xeon).", "r²SCAN relaxation, 127 runs (166 atoms): 137 to 1,280 s each on 16 vCPUs (AMD EPYC, Intel Xeon).", "HSE06 single point, 4 runs (166 atoms): 487 to 764 s each on 16 vCPUs (AMD EPYC, Intel Xeon)."]}